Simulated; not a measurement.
{"formula": "BaSm2PtO5", "space_group": "P4/mbm", "property": "point defect", "of": {"defect": "V on Pt's site"}, "method": {"name": "r²SCAN supercell at one k-point, searched from several starting structures in PBEsol, relaxed in VASP, given its energies by single points in our DFT code, corrected for its size, and set against HSE06's band edges", "program": "VASP 6.6.1 for the supercells' structures, with our DFT code for their energies, our DFT code for the band edges and the permittivity, our DFT code for the search for higher spins, and pydefect 0.10.1 for the correction", "known_error": "Twenty-nine levels of Ti to Cu, nearly all in tetrahedral semiconductors, were 0.2 eV from measured ones on average, but both in gaps of over 3.5 eV were 0.8 too high; formation energies were 0.5 eV off for Schottky and Frenkel pairs, nearly all in halides, and a like calculation of neutral oxygen vacancies was 0.8 eV off. All those tests but the oxygen vacancies' had VASP's energies for the supercells, and not our DFT code's. For those energies the cells weren't relaxed again in our DFT code, which would usually change the energies only slightly. A capture's relaxation and emission peak are more sensitive to that."}, "notes": ["Charges from +3 to −3 were calculated, in a supercell of 72 atoms whose images lie 11.1 Å apart. There, at one mean-value k-point, away from Γ, VASP relaxed 32 defect structures with PBEsol, and then, with r²SCAN, the best at each charge that the defect held. A relaxation stops, often at its first step in the second functional, once it is predicted to gain under 4 meV more in the first or 8 meV in the second, and that gain is counted. One that runs out of steps may have up to 50 meV left. The size correction (after Kumagai and Oba) uses a static permittivity of 23 to 24 by axis.", "O₂ is taken as no richer than at 1000 K and 1 bar, and all else is at 0 K.", "The remaining notes are on the crystal's structure and ground state.", "Sm is calculated as trivalent, with its 4f electrons held in the core, so their moment and levels are left out. Its PAW file is pslibrary's, regenerated with an added f projector that was set by agreement with VASP.", "Sm's empty 4f level may really lie below the conduction band, and narrow the gap.", "The gap in r²SCAN is usually too narrow, unless a real 4f level lies inside it.", "With spin–orbit coupling a gap in r²SCAN is usually too narrow, so it needn't be nearer the real one than the gap without.", "The ground state's values with spin–orbit coupling are our DFT code's without it, plus the changes that VASP finds in r²SCAN, since our DFT code can't add it with our PAW files that hold 4f electrons in the core."], "caution": "Some of these results are doubtful; see the notes after them.", "structure": {"cell": {"a": 6.683, "c": 5.915}, "sites": [["Ba", "2a", 0, 0, 0], ["Sm", "4h", 0.1734, 0.6734, 0.5], ["Pt", "2d", 0, 0.5, 0], ["O", "2b", 0, 0, 0.5], ["O", "8k", 0.3603, 0.8603, 0.256]], "relaxed_in": "r²SCAN", "starting_structure": "a measured one from the Crystallography Open Database"}, "values": {"host_band_gap_eV": 3.9, "stable_charges": [2, 1, 0, -2, -3], "further_charges_may_be_stable": true, "transition_levels": [{"charges": "+2/+1", "above_valence_band_eV": 1.17, "below_conduction_band_eV": 2.73}, {"charges": "+1/0", "above_valence_band_eV": 2.3, "below_conduction_band_eV": 1.6}, {"charges": "0/-2", "above_valence_band_eV": 3.17, "below_conduction_band_eV": 0.73}, {"charges": "-2/-3", "above_valence_band_eV": null, "below_conduction_band_eV": null}], "formation_energy_with_fermi_level_at_valence_band_top_eV": {"+2": 1.5, "+1": 2.67, "0": 4.97, "-1": 8.35, "-2": 11.3, "-3": null}, "formation_energy_with_fermi_level_in_mid_gap_eV": 4.62, "growth_for_these_energies": {"favours_the_defect": "most", "chemical_potentials_from_elements_at_0_K_eV": {"V": -7.08, "Pt": 0.0}, "in_equilibrium_with": ["elemental Pt", "solid Sm₂O₃ from the Materials Project", "solid BaSm₂O₄ from the Materials Project", "solid Ba₃V₂O₈ from the Materials Project"]}, "unpaired_electrons": {"+2": 1, "+1": null, "0": null, "-2": 1, "-3": 2}, "capture_of_a_carrier": {"charge_before": 0, "captures": "hole", "zero_phonon_line_eV": 2.3, "relaxation_energy_eV": 0.8, "mean_phonon_energy_meV": 69, "huang_rhys_factor": 11.6, "classical_barrier_to_nonradiative_capture_eV": 0.71, "emission_peak_if_radiative_eV": 1.5, "emission_width_at_300_K_eV": 0.59}}, "ground_state": {"method": "r²SCAN", "program": "our DFT code", "energy_above_hull_meV_per_atom": 0, "magnetic_order_without_4f_moments": "none"}, "notes_on_the_results": {"notes": ["Aligned by the mean electrostatic potential, HSE06's valence-band top lies 0.82 eV below r²SCAN's, and its conduction-band bottom 0.17 eV above r²SCAN's, whose gap is 2.91 eV with the supercell's settings. These values leave out spin–orbit coupling, which narrows the ground state's gap by 0.14 eV. The 4f electrons of Sm are held in the core, so any band edge, level or trapping that they would bring is left out. Unless it is said below, a deep level stays put while those edges move, so its depth changes by that edge's shift.", "The formation energies and levels are from single points in our DFT code with r²SCAN, at the same k-point, on the structures that VASP relaxed: the perfect cell's and the defect's at charges of +3, +2, +1, 0, −1, −2 and −3. The elements' energies are our DFT code's too, as the chemical potentials are. The structures, the spins, the orbitals that decide which states count and the relaxation that follows a capture are VASP's. So are r²SCAN's own gap and band edges above, and the energy by which the perfect crystal traps a carrier, which therefore compares only roughly with the energies here. Our DFT code holds the 4f electrons of Sm in the core too, with an f projector that was set by agreement with VASP.", "The level (0/−2) takes more than one electron at once (negative U), and there the charge −1 lies 0.22 eV higher.", "At a charge of +2, with one unpaired electron and 74% of the atoms' spin on one V, it has 4 O at 1.83 Å, where Pt had 4 O at 2.01 Å. At a charge of +1, it has 4 O at 1.86 Å, where Pt had 4 O at 2.01 Å. At a charge of 0, with one unpaired electron and 94% of the atoms' spin on one V, it has 4 O at 1.93 Å, where Pt had 4 O at 2.01 Å. At a charge of −2, with one unpaired electron and 93% of the atoms' spin on one V, it has 4 O at 1.86 to 1.95 Å, where Pt had 4 O at 2.01 Å, and one Pt atom has moved 1.1 Å off its site. At a charge of −3, with two unpaired electrons and 94% of the atoms' spin on one V, it has 4 O at 1.96 Å, where Pt had 4 O at 2.01 Å, and one Pt atom has moved 1.1 Å off its site.", "Where a closed shell's last filled and first empty orbitals lay close in energy and were at least partly localised, our DFT code relaxed it in r²SCAN both without spin and as a triplet. For the charge of −3, where they lay 0.16 eV apart, the triplet was then relaxed in VASP too, and there it lies 0.86 eV lower than the closed shell, and so takes its place. No state with opposed spins and no net moment was sought.", "At a charge of 0 the defect can capture a hole from the valence-band top, which frees 2.30 eV. The atoms then move, by 1.7 amu^½ Å in mass-weighted distance, and give 0.80 eV to phonons, so the emission peaks at 1.50 eV. Of that relaxation, 0.30 eV is the correction for the cell's size, mostly for the ions' polarisation beyond it. The motion and its forces are only those within the cell. By the forces that set off that motion, the phonons' mean energy is 69 meV, and so the Huang–Rhys factor is 12. That makes the band 0.55 eV wide at half its height in the cold, and 0.59 eV at 300 K. The two states' parabolas cross 0.71 eV up, which is the classical barrier to capture without light. Any error in HSE06's gap passes into these energies. Stiff modes rule the phonons' mean energy, so the Huang–Rhys factor is a lower bound. This isn't the light of a transition within V's own d or f shells, which wasn't calculated. The hole is taken from its band's edge, though by this method it first traps itself in this crystal, by 0.41 eV, which would lower the zero-phonon line by as much. In our tests in GaN, this method's emission peaks were 0.15 to 0.9 eV too low.", "At a charge of −2 at least one starting structure didn't settle, or rearranged the whole cell, and is left out. Where V has a partly filled d or f shell, its levels are less sure, since r²SCAN misplaces such a shell. The spin isn't settled, since with two unpaired electrons the charge of +1 lies only about 0.01 eV higher than with none; and with three unpaired electrons the charge of 0 lies only about 0.06 eV higher than with one. That near the conduction-band bottom, and at so high a charge, (−2/−3) may not lie in the gap at all, given the error of the correction for the cell's size.", "This method gives each carrier all of its band edge's move from r²SCAN to HSE06, or none of it, though a carrier may really take a part. Carriers that several atoms near the defect share are given none, which may leave the calculated state too low at a charge of +3 and +2. Carriers in a wide orbital are given all of it, which raises the calculated state by 1.6 eV at a charge of +3, and may be too much. So the energy at a charge of +3 turns on that, and isn't settled.", "These numbers aren't settled, and are only for information. With the Fermi level at the valence-band top, the formation energy came out at 3.06 eV at a charge of +3.", "By this method, the last electron at a charge of −2 and −3 is bound hardly more deeply, if at all, than one that traps itself in the perfect crystal, which gains 0.79 eV with its self-interaction avoided. So it may belong or pass to the host, and those charges may not be stable. Only the nearest neighbours are listed, so longer bonds may be left out. In such a compound of Pt, HSE06's gap may be too wide as well as too narrow, and the levels' depths err with it. The edges' error also passes into the formation energies of charged states, and of those with a shallow or localised carrier.", "At one or more charges, the potentials at the distant atoms, on which the correction for the supercell's size is aligned, disagree among themselves. So that correction is unusually uncertain there, and the values that it's likeliest to spoil aren't given.", "The remaining notes are on the crystal's structure and ground state.", "The ground state's band edges weren't searched for again with spin–orbit coupling, so its gap with that may be too wide."]}, "run_times": {"this_property": ["Our DFT code, r²SCAN single point (18 atoms, 36 k-points): 8 s on 4 vCPUs (AMD EPYC).", "Our DFT code, HSE06 single point with band energies (18 atoms, 36 k-points, bands at 3 k-points): 2.1 min on 16 vCPUs (AMD EPYC).", "Our DFT code, r²SCAN single point with band energies (18 atoms, 5×5×5 k-mesh, bands at 4 k-points): 15 s on 4 vCPUs (AMD EPYC).", "Our DFT code, r²SCAN DFPT Γ-point phonons, permittivity and Born charges with their ground state (18 atoms, 36 k-points, 128-point k-mesh for the field's response in a reduced basis): 4.1 min on 16 vCPUs (AMD EPYC).", "pydefect, finite-size charge corrections, 41 runs: 2 to 4 s each on 4 vCPUs, summing to 96 s.", "Our DFT code, r²SCAN relaxation of a supercell's atoms, to compare its spins, 2 runs (72 atoms, 1 k-point): 9.3 min (4 steps) and 27 min (spin-polarised, 5 steps) on 4 vCPUs (Intel Xeon).", "Our DFT code, r²SCAN single point, 8 runs (72 atoms, 1 k-point): from 16 s to 1.8 min (spin-polarised) on 16 vCPUs (Intel Xeon), summing to 7.9 min.", "Its runs, timed or not, include those on the perfect crystal, and any on an element, but not those behind its hull of competing phases."]}}